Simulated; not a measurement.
{"formula": "LuScN2", "space_group": "R-3m", "property": "spin–orbit splittings at the band edges", "method": {"name": "r²SCAN with spin–orbit coupling", "program": "dft", "known_error": "In our tests on 11 semiconductors with no atom heavier than tellurium, r²SCAN's split-off energies were typically 5% under the measured ones (in Carrier and Wei, arXiv:cond-mat/0403409), while its gaps are usually too narrow, and its spin splittings have had only one test against measurement (Sakano et al., arXiv:1205.3005)."}, "notes": ["The bands, and so the gap, were made self-consistent with spin–orbit coupling, with no atom moved.", "The crystal has an inversion, which with time reversal keeps every level twofold, so no band's spins are split.", "Coordinates of k are in the reciprocal axes of the conventional cell."], "caution": "The crystal's structure or ground state is in some doubt; see the notes after the results.", "values": {"r²SCAN_gap_without_the_coupling_eV": 0.2, "r²SCAN_gap_with_the_coupling_eV": 0.17, "valence_top_at": "Γ", "conduction_bottom_at": "zone-boundary point k = (0, 0.5, 1)", "valence_spin_splitting_meV": 0, "valence_spin_splitting_coefficient_α_eV_Å": 0, "conduction_spin_splitting_meV": 0, "conduction_spin_splitting_coefficient_α_eV_Å": 0}, "structure": {"cell": {"a": 3.268, "c": 15.996}, "sites": [["Lu", "3a", 0, 0, 0], ["Sc", "3b", 0, 0, 0.5], ["N", "6c", 0, 0, 0.2473]], "relaxed_in": "r²SCAN", "starting_structure": "a calculated one, made by putting other elements into a structure from the Materials Project or the Crystallography Open Database and relaxing it with the learned potential PET-OMat"}, "ground_state": {"method": "r²SCAN", "program": "dft", "energy_above_hull_meV_per_atom": 22, "magnetic_order": "none"}, "notes_on_the_results": {"notes": ["Without the coupling, the valence edge at Γ has three levels within 25 meV. With it, the second pair of levels there lies 24 meV lower than the first, and the third 28 meV lower. The closest fit to one threefold level has a split-off energy of 5.2 meV. That doesn't count as a value, since unrelated levels can fit so small an energy by chance.", "Without the coupling, the conduction edge isn't a threefold level that lies clear of the other bands, so it gets no split-off energy.", "The remaining notes are on the crystal's structure and ground state.", "In r²SCAN, a gap as narrow as this crystal's is often half the real one, or less."]}, "run_times": {"this_property": ["r²SCAN+SOC single point with band energies (4 atoms, 256 k-points, with a search for the band edges over many further k-points): 9 s on 4 vCPUs (Intel Xeon)."]}}